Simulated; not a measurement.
{"formula": "Y2Ag", "space_group": "Cmcm", "property": "Bader charges", "method": {"name": "r²SCAN, with Bader's analysis of the density", "program": "our DFT code", "known_error": "In our tests on over 100 crystals, our DFT code's and VASP's mean charges of an element differed by 0.01 e in the median, and by about 0.3 e at most, in perchlorates, where our DFT code's match a calculation with all the electrons."}, "notes": ["A Bader charge is not an oxidation state: in a salt it's usually smaller, and in an alloy it also counts how the atoms share the space.", "Our own script averages the atoms' charges, and gives any maximum of the density on a bond between two like atoms of a non-metal or metalloid to those atoms.", "Electrons between the atoms, as in an electride, count as an atom's unless the density has a maximum there."], "caution": "Some of these results are doubtful; see the notes after them.", "structure": {"cell": {"a": 3.657, "b": 16.599, "c": 5.302}, "sites": [["Y", "4c", 0, 0.0796, 0.25], ["Y", "4c", 0, 0.7791, 0.25], ["Ag", "4c", 0, 0.4256, 0.25]], "relaxed_in": "r²SCAN", "starting_structure": "a calculated one from the Alexandria database"}, "values": {"mean_charges_e": {"Y": null, "Ag": -1.83}, "mean_basin_volumes_Å3": {"Y": 22.3, "Ag": 33.9}, "electrons_outside_the_atoms_per_formula_unit": null}, "ground_state": {"method": "r²SCAN", "program": "our DFT code", "energy_above_hull_meV_per_atom": 38, "magnetic_order": "none"}, "notes_on_the_results": {"notes": ["The density has maxima away from the nuclei, whose 0.22 electrons per formula unit belong to no atom.", "Some are so faint that a small change of the density could remove them. Y has +1.03 e with them and about +0.92 without, so its charge is not settled.", "The basins leave out 2% of the cell, where the density is under 0.001 electrons per bohr³ or belongs to no atom.", "The remaining notes are on the crystal's structure and ground state.", "The crystal lies 38 meV per atom above another structure of this formula, one built by analogy with a form of Y₂Au, in space group Pnma."]}, "run_times": {"this_property": ["Our DFT code, r²SCAN single point with Bader charges (6 atoms, 560 k-points): 33 s on 4 vCPUs (Intel Xeon)."]}}